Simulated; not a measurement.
{"formula": "SrCa2Sn9", "space_group": "P4/mmm", "property": "plasma frequency and Fermi velocity", "method": {"name": "r²SCAN", "program": "The DFT code and BoltzTraP2 26.3.1", "known_error": "In our tests on 28 metals, its plasma frequencies missed the measured ones by 13% in the median and were mostly too high, most of all in the magnets Fe and FeSn, at 1.7 and 2.6 times the measured."}, "notes": ["BoltzTraP2 interpolated the bands from 2800 irreducible k-points. The sums over the Fermi surface are at 300 K, without spin–orbit coupling. The plasma frequency is Drude's, unscreened. All electrons are taken to have one mean free path λ, which isn't calculated. Correlations that make electrons heavier are left out.", "The remaining notes are on the crystal's structure and ground state.", "r²SCAN puts grey tin, the reference for Sn, about 0.1 eV per atom too far below white tin, the metal (against the real difference in Mehl et al., arXiv:2010.07168). So a metal's formation energy can be about 0.1 eV too high for each Sn atom, as our fit to measured intermetallics also finds, with a wide scatter. That changes its energy above the hull only where elemental Sn is a competing phase."], "structure": {"cell": {"a": 4.785, "c": 14.274}, "sites": [["Sr", "1a", 0, 0, 0], ["Ca", "2g", 0, 0, 0.3357], ["Sn", "1c", 0.5, 0.5, 0], ["Sn", "2e", 0, 0.5, 0.5], ["Sn", "2h", 0.5, 0.5, 0.3356], ["Sn", "4i", 0, 0.5, 0.1719]], "relaxed_in": "r²SCAN", "starting_structure": "a calculated one from the Alexandria database"}, "values": {"plasma_frequency_eV": 4.55, "rms_fermi_velocity_1e5_m_per_s": 9.02, "resistivity_times_mean_free_path_1e-16_ohm_m2": 23.2, "lowest_plasma_frequency_eV": 4.54, "highest_plasma_frequency_eV": 4.57, "resistivity_times_mean_free_path_along_best_axis_1e-16_ohm_m2": 23.1, "resistivity_times_mean_free_path_along_worst_axis_1e-16_ohm_m2": 23.3}, "ground_state": {"method": "r²SCAN", "program": "dft", "energy_above_hull_meV_per_atom": 65, "magnetic_order": "none"}, "notes_on_the_results": {"notes": ["The plasma frequency is 4.54 eV in the ab plane and 4.57 along c, with a root mean square of 4.55. On their own k-mesh, these sums have 0.27 states per eV and atom at the Fermi level.", "The resistivity times λ is 23.3 × 10⁻¹⁶ Ω m² in the ab plane and 23.1 along c, with a harmonic mean of 23.2."]}, "run_times": {"this_property": ["r²SCAN single point with band energies (12 atoms, 128 k-points, bands at 40 k-points): 28 s on 4 vCPUs (AMD EPYC).", "r²SCAN single point with band energies, 11 runs (12 atoms, 128 k-points): from 13 s (bands at 72 k-points) to 59 s (bands at 1,400 k-points) on 16 vCPUs (AMD EPYC), summing to 6.6 min.", "BoltzTraP2, band interpolation and Boltzmann transport, 6 runs (12 atoms, 6 bands): from 6 s (40 irreducible k-points) to 73 s (2,800 irreducible k-points) on 4 vCPUs (AMD EPYC), summing to 2.2 min.", "Together these used 1.9 vCPU-hours."]}}